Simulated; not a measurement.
{"formula": "BaMnO3", "space_group": "P6_3/mmc", "property": "the optical frequencies, with the atoms that move in each", "method": {"name": "lattice dynamics at Γ, starting from the crystal as relaxed in rVV10", "program": "VASP 6.6.1", "run_in": "rVV10", "as_run": ["VASP calculated the vibrations at Γ from displacements in rVV10, for the relaxed crystal, in its magnetic order and averaged over that order's domains."], "in_general": "The harmonic frequencies at the zone centre of the primitive cell are calculated in the ground state's own method and magnetic order, for a metal or an insulator. They leave out the longitudinal shift, anharmonicity and the rest of the zone, so they can't show that a crystal is stable. Against 15 or more crystals' measurements, r²SCAN's and HSE06's highest frequency was typically 2 or 3% off, more if soft. Our DFT code gives the force constants, or VASP the forces on displaced atoms, from which our own scripts take them. The scripts impose the crystal's symmetry and the acoustic sum rule, and find the modes."}, "notes": ["VASP calculated the vibrations at Γ from displacements in rVV10, for the relaxed crystal, in its magnetic order and averaged over that order's domains."], "values": {"lowest_optical_vibration_at_Γ_in_cm⁻¹": 37, "highest_vibration_at_Γ_without_the_longitudinal_shift_in_cm⁻¹": 636}, "structure": {"cell": {"a": 5.74, "c": 4.826}, "sites": [["Ba", "2c", "1/3", "2/3", 0.25], ["Mn", "2a", 0, 0, 0], ["O", "6h", 0.8495, 0.699, 0.25]], "relaxed_in": "rVV10", "starting_structure": "a calculated one from the Materials Project"}, "notes_on_the_results": {"notes": ["Optical vibrations at Γ in cm⁻¹, each with the element that has the largest share of its kinetic energy: 37 (43% Ba), 74 (100% Ba), 116 (×2, 100% Ba), 139 (×2, 43% Ba), 141 (100% O), 226 (×2, 99% Mn), 256 (100% O), 326 (×2, 100% O), 344 (73% Mn), 351 (52% O), 374 (×2, 90% O), 383 (×2, 99% O), 392 (×2, 100% O), 504 (×2, 100% O), 527 (100% O), 574 (×2, 61% O), 618 (73% O), 636 (100% O). In a polar crystal these are the transverse frequencies.", "Each element's frequency in cm⁻¹, if one of its atoms moved in every primitive cell, all in step, with the other atoms held, as a root mean square over sites and directions: Ba 92, Mn 330 and O 417. The root mean square of all the frequencies at Γ, with the three acoustic ones as zero, is 357 cm⁻¹."]}, "run_times": {"this_calculation": ["VASP, rVV10 forces in one displaced cell for Γ phonons, 18 runs (20 atoms, 60 k-points, spin-polarised): 7.0 to 15 min each on 16 vCPUs, summing to 2.7 h."]}}